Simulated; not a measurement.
{"formula": "Ba2NiOsO6", "space_group": "P-3m1", "property": "electric field gradients and quadrupole couplings", "method": {"name": "r²SCAN+U (U = 2.4 eV on Ni)", "program": "our DFT code", "known_error": "These runs use our DFT code's usual PAW data, as the ground state did."}, "notes": ["The gradients are for atoms at rest. Vzz is the tensor's principal value of largest size. A coupling is the size of eQVzz/h, for the isotope's tabulated quadrupole moment Q (Stone, IAEA, INDC(NDS)-0833, 2021). A site's number counts its element's sites in the structure's order.", "Spin–orbit coupling is left out, which can move the gradients at and beside Os. In our tests it moved some heavy elements' by next to nothing, and Bi's in Bi₂Se₃ by over half.", "The gradients are those of the magnetic state, whose order, uneven filling of the orbitals or slight distortion can give a site a gradient or an asymmetry that the structure's symmetry forbids. Where it makes a site's atoms differ, the largest is given. An NQR line leaves out the hyperfine field of that order, which would split it.", "The gradient at Os depends on how its open d shell is filled, which spin–orbit coupling, left out here, can change. In our tests on four salts of Fe with nearly degenerate d orbitals, the splittings were mostly 1.6 to 3 times too large.", "The remaining notes are on the crystal's structure and ground state.", "The magnetic orders were compared without spin–orbit coupling, which is strong on Os, and can change which is lowest.", "r²SCAN+U can choose the wrong magnetic order, or give one to a crystal that really has none."], "caution": "Some of these results are doubtful; see the notes after them.", "structure": {"cell": {"a": 5.742, "c": 14.095}, "sites": [["Ba", "2c", 0, 0, 0.2489], ["Ba", "2d", "1/3", "2/3", 0.0901], ["Ba", "2d", "1/3", "2/3", 0.4032], ["Ni", "1a", 0, 0, 0], ["Ni", "2d", "1/3", "2/3", 0.6516], ["Os", "1b", 0, 0, 0.5], ["Os", "2d", "1/3", "2/3", 0.8417], ["O", "6i", 0.1588, 0.8412, 0.5772], ["O", "6i", 0.1722, 0.8278, 0.9166], ["O", "6i", 0.5145, 0.4855, 0.2449]], "relaxed_in": "r²SCAN+U (U = 2.4 eV on Ni)", "starting_structure": "a measured one from the Crystallography Open Database"}, "values": {"sites": {"Ba1": {"Vzz_1e21_V_per_m2": 1.47, "asymmetry": 0.0, "isotope": "137Ba", "quadrupole_coupling_size_MHz": 8.37, "highest_NQR_line_MHz": 4.19}, "Ba2": {"Vzz_1e21_V_per_m2": -0.34, "asymmetry": 0.0, "isotope": "137Ba", "quadrupole_coupling_size_MHz": 1.96, "highest_NQR_line_MHz": 0.982}, "Ba3": {"Vzz_1e21_V_per_m2": 1.18, "asymmetry": 0.0, "isotope": "137Ba", "quadrupole_coupling_size_MHz": 6.73, "highest_NQR_line_MHz": 3.36}, "Ni1": {"Vzz_1e21_V_per_m2": 0.29, "asymmetry": 0.0, "isotope": "61Ni", "quadrupole_coupling_size_MHz": 1.12, "highest_NQR_line_MHz": 0.559}, "Ni2": {"Vzz_1e21_V_per_m2": -0.13, "asymmetry": 0.0, "isotope": "61Ni", "quadrupole_coupling_size_MHz": 0.513, "highest_NQR_line_MHz": 0.256}, "Os1": {"Vzz_1e21_V_per_m2": -13.9, "asymmetry": 0.0, "Vzz_axis": "along c", "isotope": "189Os", "quadrupole_coupling_size_MHz": 289, "highest_NQR_line_MHz": 145}, "Os2": {"Vzz_1e21_V_per_m2": -4.53, "asymmetry": 0.0, "Vzz_axis": "along c", "isotope": "189Os", "quadrupole_coupling_size_MHz": 94.2, "highest_NQR_line_MHz": 47.1}, "O1": {"Vzz_1e21_V_per_m2": 6.92, "asymmetry": 0.31, "isotope": "17O", "quadrupole_coupling_size_MHz": 4.29, "highest_NQR_line_MHz": 1.26}, "O2": {"Vzz_1e21_V_per_m2": 6.18, "asymmetry": 0.08, "isotope": "17O", "quadrupole_coupling_size_MHz": 3.83, "highest_NQR_line_MHz": 1.15}, "O3": {"Vzz_1e21_V_per_m2": 4.66, "asymmetry": 0.81, "isotope": "17O", "quadrupole_coupling_size_MHz": 2.88, "highest_NQR_line_MHz": 0.787}}}, "ground_state": {"method": "r²SCAN+U", "program": "our DFT code", "energy_above_hull_meV_per_atom": 0, "magnetic_order": "ferrimagnetic", "kind_of_order_is_decided_in_this_method": false}, "notes_on_the_results": {"notes": ["By Löwdin's projections in our DFT code, Os1's d orbitals hold 5.61 electrons, and dxy + dx²−y² − (dxz + dyz)/2 − dz² is −0.19, with z along the axis of Vzz; Os2's d orbitals hold 5.66 electrons, and dxy + dx²−y² − (dxz + dyz)/2 − dz² is −0.01, with z along the axis of Vzz. These counts move charge from anions to cations, so they compare only between sites with like neighbours, and to about 0.03 electron. A positive imbalance makes Vzz more positive, but uneven p orbitals, which aren't counted, often outweigh it.", "The gradient at Ni1 and Ni2 is less sure than the known error says. In our repeats of gradients over 0.3 × 10²¹ V/m² that passed our other checks, our DFT code's and VASP's sizes differed by over a quarter at 17 of 48 sites of Ni, against 4% of the sites of most other elements.", "At Ba1, Ba2, Ba3, Ni1, Ni2, O1, O2 and O3, a coarser mesh of k-points may change the gradient by up to a quarter, or by 0.04 × 10²¹ V/m² where it is small.", "We haven't compared a gradient at Os1 and Os2 with measurement, so the known error doesn't cover it.", "Where the asymmetry is near 1, Vzz's sign and axis say little.", "The remaining notes are on the crystal's structure and ground state.", "The magnetic order is undecided, since the lowest states are too close to rank with confidence.", "The Os ions lie on a symmetry axis and, by a rough count from the net moment, may have their d level partly filled. Uniform strains that split it led to no clearly lower state, but no run started from a Jahn–Teller distortion that alternates from ion to ion. So r²SCAN+U could have missed a gap that needs such a distortion, or an order of the orbitals or charges.", "The electrons with a U may settle in several states, and this is the lowest that a search found in this cell.", "The ground state's Fermi level lies about 0.2 eV below a gap of about 0.5 eV, with 3 holes between them for every 30 atoms.", "The crystal comes out as a metal with its U, which suits insulators: a U favours moments, and an order of charges or orbitals that would open a gap can be missed."]}, "run_times": {"this_property": ["Our DFT code, r²SCAN+U single point with electric field gradients (30 atoms, 243 k-points, spin-polarised): 47 s on 16 vCPUs (Intel Xeon).", "Our DFT code, r²SCAN+U single point with electric field gradients on a coarser k-mesh as a check (30 atoms, 144 k-points, spin-polarised): 72 s on 4 vCPUs (Intel Xeon).", "Our DFT code, r²SCAN+U single point (30 atoms, 243 k-points, spin-polarised): 66 s on 16 vCPUs (AMD EPYC).", "Together these used 35 vCPU-minutes."]}}